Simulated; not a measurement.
{"formula": "HfFeSn", "space_group": "P-62m", "property": "relaxed structure and formation energy", "method": {"name": "r²SCAN", "program": "dft", "known_error": "On magnetic metals in our tests, it missed measured formation enthalpies by 0.08 eV per atom and volumes by 2% on average. Its competing phases and elements may have used any of our builds. Put on one zero, their energies agreed within 0.13 meV per atom in nine of ten, but about one magnetic run in fifty ended in another state."}, "notes": ["A learned potential took the relaxation's first steps, and DFT finished it. No distortion of lower symmetry was looked for, except any that an order of spins or orbitals brings, so the crystal may be unstable against one.", "The values with spin–orbit coupling rest on a further run, with no atom moved and the spins started along c. All the others leave it out.", "The hull is built from a list of measured and predicted phases of these elements, in the same method. Most of those were relaxed by a learned potential and then loosely by DFT, which in a few left the potential's cell as it was.", "In our tests the cohesive energies of 22 transition metals missed by 0.4 eV per atom on average, and a compound carries its elements' errors in proportion.", "The states at the Fermi level are averaged over about 0.1 eV.", "A label such as Fe1 counts that element's sites, in the structure's order.", "r²SCAN puts the magnetic metals Cr, Fe and Co too low in energy beside many of their compounds, so one that has been made can seem unstable, most of all where that element is among its competing phases. In our tests, the formation energies of CoSb, Co₂P, Zr₂Co, HfCo₂, FeGe, FeSi and Cr₃Si lay about 0.1 to 0.2 eV per atom above measured ones, but those of Pt's alloys with Cr or Fe (CrPt₃, FePt, FePt₃ and Fe₃Pt) lay about as far below. r²SCAN puts grey tin, the reference for Sn, about 0.1 eV per atom too far below white tin, the metal (against the real difference in Mehl et al., arXiv:2010.07168). So a metal's formation energy can be about 0.1 eV too high for each Sn atom, as our fit to measured intermetallics also finds, with a wide scatter. That changes its energy above the hull only where elemental Sn is a competing phase.", "r²SCAN can give a metal moments that are too large, or that the real one lacks, and can choose the wrong order."], "caution": "Some of these results are doubtful; see the notes after them.", "structure": {"cell": {"a": 7.305, "c": 3.448}, "sites": [["Hf", "3f", 0.3882, 0, 0], ["Fe", "1a", 0, 0, 0], ["Fe", "2d", "1/3", "2/3", 0.5], ["Sn", "3g", 0.727, 0, 0.5]], "relaxed_in": "r²SCAN", "before_relaxation": {"source": "a guess, made by putting other elements into another crystal's structure, and relaxing or resizing it with learned potentials", "space_group": "P-62m", "cell": {"a": 7.182, "c": 3.556}, "sites": [["Hf", "3f", 0.391, 0, 0], ["Fe", "1a", 0, 0, 0], ["Fe", "2d", "1/3", "2/3", 0.5], ["Sn", "3g", 0.7304, 0, 0.5]]}}, "values": {"formation_energy_eV_per_atom": -0.185, "energy_above_hull_meV_per_atom": 80, "cohesive_energy_eV_per_atom": 4.95, "band_gap_eV": 0.0, "states_at_fermi_level_per_eV_per_atom": 0.36, "unenhanced_sommerfeld_coefficient_mJ_per_K2_per_mol_of_atoms": 0.84, "density_g_per_cm3": 11.04, "volume_Å3_per_atom": 17.71, "magnetic_order": "antiferromagnetic", "kind_of_order_is_decided_in_this_method": true, "net_moment_μB_per_formula_unit": 0.0, "formation_energy_with_spin_orbit_eV_per_atom": -0.186, "band_gap_with_spin_orbit_eV": 0.0, "states_at_fermi_level_with_spin_orbit_per_eV_per_atom": 0.36, "dimensions_of_bonding": 3, "is_polar": false, "nearest_neighbours_Å": {"Fe–Sn": 2.64, "Hf–Fe": 2.84}, "neighbours": {"Hf": "5 Fe at 2.84 Å, 6 Sn (2 at 3.02 and 4 at 3.06 Å) and 2 Hf at 3.45 Å", "Fe1": "6 Sn at 2.64 Å and 3 Hf at 2.84 Å", "Fe2": "3 Sn at 2.68 Å and 6 Hf at 2.84 Å", "Sn": "4 Fe (2 at 2.64 and 2 at 2.68 Å) and 6 Hf (2 at 3.02 and 4 at 3.06 Å)"}, "shortest_distances_of_other_pairs_Å": {"Fe–Fe": 3.45, "Sn–Sn": 3.45}, "lowest_mixture_of_other_formulas": [{"formula": "Hf3Fe8Sn", "space_group": "R3m", "share_of_atoms": 0.5, "formation_energy_eV_per_atom": -0.201, "structure_is_from": "Alexandria"}, {"formula": "HfSn2", "space_group": "P6_222", "share_of_atoms": 0.312, "formation_energy_eV_per_atom": -0.264, "structure_is_from": "the Materials Project"}, {"formula": "Hf5Sn4", "space_group": "P6_3/mcm", "share_of_atoms": 0.188, "formation_energy_eV_per_atom": -0.436, "structure_is_from": "the Materials Project"}], "energy_above_that_mixture_meV_per_atom": 80}, "notes_on_the_results": {"notes": ["The formation energy is relative to hcp Hf, ferromagnetic bcc Fe and grey Sn.", "Another structure of this formula, one built by analogy with a form of HfFeSi, in space group Pnma, lies 23 meV per atom below the crystal. That structure has a formation energy of −0.207 eV per atom and 18.5 Å³ per atom, and is listed with 12 atoms in its primitive cell. On its own mesh of k-points, that structure's gap is zero in r²SCAN.", "The relaxed crystal is itself among the listed phases, one built by analogy with a form of HfCoSn.", "In its magnetic order, a distortion strains the crystal by up to 0.7% and shifts atoms by up to 0.05 Å, which is averaged out in the structure that is given."]}, "run_times": {"relaxation_and_ground_state": ["The learned potential PET-OMat, first guess at the structure, which DFT may not use (9 atoms): 9 s on 4 vCPUs (AMD EPYC).", "r²SCAN single point, 13 runs (9 atoms): from 13 s (250 k-points, light settings) to 77 s (686 k-points, spin-polarised) on 4 vCPUs (AMD EPYC), summing to 8.9 min.", "r²SCAN single point, 12 runs (18 atoms, spin-polarised): from 11 s (5×5×5 k-mesh, light settings) to 1.7 min (336 k-points) on 16 vCPUs (AMD EPYC), summing to 5.8 min.", "r²SCAN relaxation, 8 runs (spin-polarised): from 13 s (9 atoms, 275 k-points, 5 steps) to 93 s (18 atoms, 165 k-points, 9 steps) on 16 vCPUs (AMD EPYC), summing to 4.3 min.", "r²SCAN single point (9 atoms, 250 k-points, spin-polarised, light settings): 75 s on 4 vCPUs (AMD EPYC).", "r²SCAN single point with band energies (18 atoms, 336 k-points, bands at 150 k-points, spin-polarised): 2.3 min on 16 vCPUs (AMD EPYC).", "r²SCAN single point with density of states (18 atoms, 72 k-points, 576-point k-mesh for the density of states, spin-polarised): 44 s on 16 vCPUs (AMD EPYC).", "r²SCAN+SOC single point with density of states (18 atoms, 72 k-points, 576-point k-mesh for the density of states): 3.1 min on 16 vCPUs (AMD EPYC).", "Together these used 5.0 vCPU-hours."]}}